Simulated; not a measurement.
{"formula": "V5Te8", "space_group": "C2/m", "property": "surface energy and work function", "of": {"face": "(2 0 -1)", "terminations": ["V, with Te at 1.26 Å beneath it as cut", "Te, with 2 Te at 0.28 Å, Te at 0.56 Å and V at 1.72 Å beneath it as cut"]}, "method": {"name": "r²SCAN+rVV10 on a slab", "program": "dft", "known_error": "In our r²SCAN tests on four faces of Fe and Ni, work functions were 0.25 to 1.0 eV too low, and Fe's mean surface energy matched measurement; other magnets' are untested."}, "notes": ["The slab was started in the crystal's magnetic order, and no other was tried at the face.", "The surface stress is rough: in our test on one face of a metal, it went from 0.8 to 1.9 N/m with the mesh and the thickness.", "The moments are sizes, for each element's outermost atoms, however deep those lie. Each is within a sphere whose radius is about 0.4 of its atom's shortest bond, so a change in that bond at the face changes the value by that alone.", "The cut breaks 5.8 V–Te (2.75 to 2.76 Å) and 1.9 V–V (3.27 Å) bonds per nm², for the two new faces together.", "The slab's two sides differ, so its energy and stress are their means, and any pair of numbers is in the order of the terminations.", "The slab is bare and stoichiometric. A learned potential (PET-OMat) chose its cut and starting positions, from which r²SCAN+rVV10 relaxed it, with its middle held. A reconstruction may have been missed, and no other thickness was tried.", "The values leave out spin–orbit coupling.", "The remaining notes are on the crystal's structure and ground state.", "r²SCAN+rVV10 can give a metal moments that are too large, or that the real one lacks, and can choose the wrong order.", "r²SCAN's large moments on V made several metals' volumes over 5% too large in our tests."], "caution": "The crystal's structure or ground state is in some doubt; see the notes after the results.", "values": {"mean_surface_energy_J_per_m2": 0.64, "work_function_eV": [3.88, 5.37], "mean_tensile_surface_stress_averaged_over_directions_N_per_m": 0.5, "outer_atoms_move_out_from_slab_middle_A": [{"V": -0.24}, {"Te": 0.0}], "moment_within_spheres_of_topmost_atoms_μB": [{"V": 2.47}, {"V": 1.85}], "their_moment_within_spheres_in_the_crystal_μB": [{"V": 1.97}, {"V": 1.93}]}, "structure": {"cell": {"a": 12.463, "b": 7.867, "c": 8.974, "beta": 132.85}, "sites": [["V", "2a", 0, 0, 0], ["V", "4h", 0, 0.2853, 0.5], ["V", "4i", 0.2846, 0, 0.0478], ["Te", "4i", 0.0138, 0, 0.3199], ["Te", "4i", 0.4281, 0, 0.6533], ["Te", "8j", 0.2074, 0.2518, 0.1662]], "relaxed_in": "r²SCAN+rVV10", "starting_structure": "a calculated one from the Materials Project", "slab": {"atoms": 26, "thickness_A": 12.5, "surface_cell": {"a": 7.67, "b": 7.67, "gamma": 118.3}}}, "ground_state": {"method": "r²SCAN+rVV10", "program": "dft", "energy_above_hull_meV_per_atom": 17, "magnetic_order": "ferromagnetic"}, "notes_on_the_results": {"notes": ["Another cut of this face gives 0.63 J/m².", "The remaining notes are on the crystal's structure and ground state.", "Learned potentials relaxed some other structures of this formula and put them higher, and DFT didn't calculate them, so one may still be lower."]}, "run_times": {"this_property": ["The learned potential PET-OMat, first guess at the structure, which DFT may not use (13 atoms): 11 s on 4 vCPUs (AMD EPYC).", "The learned potential PET-OMat, screening and relaxations of candidate slabs, 3 runs (at most 96 atoms): from 57 s (1 face) to 4.4 min (13 faces) on 16 vCPUs, summing to 8.1 min.", "r²SCAN+rVV10 relaxation in a fixed cell, 6 runs (spin-polarised, cell with vacuum): from 1.7 min (26 atoms, 25 k-points, 5 steps) to 8.0 min (52 atoms, 15 k-points, 8 steps) on 16 vCPUs (AMD EPYC), summing to 19 min.", "r²SCAN+rVV10 single point, 10 runs (spin-polarised): from 58 s (13 atoms, 640 k-points) to 4.4 min (52 atoms, 32 k-points, cell with vacuum) on 16 vCPUs (AMD EPYC), summing to 19 min.", "Together these used 12 vCPU-hours.", "These runs were for 6 cuts of its faces together."]}}